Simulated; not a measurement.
{"formula": "La7NBr12", "space_group": "R-3", "property": "orbital make-up of the electronic states", "method": {"name": "r²SCAN+rVV10, with Löwdin's projections of the states", "program": "our DFT code", "known_error": "In our tests on 61 crystals, our DFT code and VASP agreed within 0.05 eV on a centre and 1 point on a share nine times in ten, but another choice of orbitals often changes a share by 10 to 60% of itself, and typically moves a centre by 0.1 eV, or by 0.3 for an early metal's d and 0.7 for a metal's p."}, "notes": ["Our DFT code projects the states on free atoms' orbitals, made orthogonal by Löwdin's method, and our own script averages over energy, so counts and shares are approximate.", "A shell's centre is the mean energy of the middle 80% of its filled states, over all its element's atoms, and its marks are the means around their 10% and 90% points. Its count includes its share of the bonds, so a formally empty shell has one too.", "What a shell has below the lowest energy that is counted, as in the 2s bands of N, O and F, is left out, so its count can be short.", "Energies are from the Fermi level, and states are counted down to −12 eV. A shell may have gaps between its marks, so its centre is a mean and needn't be a level. Weight in a distant band can pull a mark far out, and the centre too.", "Densities of states are of both spins, and are converged to about 5%, except beside narrow peaks and in dips. Those at the Fermi level are averaged over about 0.1 eV, so beside a steep edge they take in its tail.", "The rest of the states lies in shells that aren't named, such as most elements' outer s, or in no orbital, as between the atoms. Most metals' empty p shells aren't projected on, so their neighbours' counts and shares take in part of that weight.", "The d shell of La is wide enough to take in part of the neighbours' states, so its weight in the filled states and at the Fermi level can be too high.", "The f shell of La is empty in the free atom, so its count is mixed in from other states, and its weight in the filled states and at the Fermi level depends much on the projection.", "These states are calculated without spin–orbit coupling, which would split Br 4p.", "The remaining notes are on the crystal's structure and ground state.", "Without a U, r²SCAN+rVV10 can turn an insulating oxide or halide with moments into a metal.", "r²SCAN+rVV10 can give a metal moments that are too large, or that the real one lacks, and can choose the wrong order."], "caution": "The crystal's structure or ground state is in some doubt; see the notes after the results.", "values": {"filled_shells": {"La 5d": {"electrons_per_atom": 1.8, "centre_eV": -3.05, "lower_mark_eV": -5.6, "upper_mark_eV": -0.2}, "La 4f": {"electrons_per_atom": 0.2, "centre_eV": -2.96, "lower_mark_eV": -5.1, "upper_mark_eV": -0.2}, "N 2p": {"electrons_per_atom": 3.9, "centre_eV": -3.3, "lower_mark_eV": -3.8, "upper_mark_eV": -3.2}, "Br 4p": {"electrons_per_atom": 5.3, "centre_eV": -4.78, "lower_mark_eV": -5.7, "upper_mark_eV": -3.9}}, "states_at_the_fermi_level_per_eV_per_atom": 0.35, "mean_states_per_eV_per_atom_in_ranges_from_the_fermi_level": {"−1.5 to 0 eV": 0.2, "−0.3 to 0 eV": 0.34, "0 to 0.3 eV": 0.28, "0 to 1.5 eV": 0.92}, "shares_at_the_fermi_level_percent": {"La 5d": 82, "La 4f": 9, "Br 4p": 6, "the rest": 3}, "states_at_the_fermi_level_per_eV_per_atom_of_its_element": {"La 5d": 0.83, "La 4f": 0.089, "N 2p": 0.009, "Br 4p": 0.033}}, "structure": {"cell": {"a": 14.811, "c": 10.043}, "sites": [["La", "3a", 0, 0, 0], ["La", "18f", 0.0429, 0.1575, 0.3468], ["N", "3b", 0, 0, 0.5], ["Br", "18f", 0.0202, 0.5869, 0.1651], ["Br", "18f", 0.0529, 0.1944, 0.8434]], "relaxed_in": "r²SCAN+rVV10", "starting_structure": "a calculated one from the Alexandria database"}, "ground_state": {"method": "r²SCAN+rVV10", "program": "our DFT code", "energy_above_hull_meV_per_atom": 69, "magnetic_order": "ferromagnetic", "kind_of_order_is_decided_in_this_method": false}, "notes_on_the_results": {"notes": ["Within 1.5 eV of the Fermi level the density of states, per eV and atom and averaged over about 0.1 eV, is highest (3.39) at the upper end of that range. Unaveraged, it is under 0.002, as in a gap or a very light band, from about −3.13 to −0.98 eV.", "The remaining notes are on the crystal's structure and ground state.", "The magnetic order is undecided, since a rougher run with opposed spins, which are slight within the atomic spheres, ended near or below parallel spins and wasn't followed up."]}, "run_times": {"this_property": ["Our DFT code, r²SCAN+rVV10 single point with density of states, 2 runs (20 atoms, 9×9×9 k-mesh for the density of states, spin-polarised): 10 min (5×5×5 k-mesh) and 12 min (7×7×7 k-mesh) on 16 vCPUs (Intel Xeon)."]}}